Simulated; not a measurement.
{"formula": "VRh4Zn2Ge", "space_group": "P4/mmm", "property": "Bader charges", "method": {"name": "r²SCAN, with Bader's analysis of the density", "program": "our DFT code", "known_error": "In our tests on over 100 crystals, our DFT code's and VASP's mean charges of an element differed by 0.01 e in the median, and by about 0.3 e at most, in perchlorates, where our DFT code's match a calculation with all the electrons."}, "notes": ["Sites are numbered by element in the order of the structure's list, and are given only where an element's atoms differ by 0.05 e or more.", "A Bader charge is not an oxidation state: in a salt it's usually smaller, and in an alloy it also counts how the atoms share the space.", "Our own script averages the atoms' charges, and gives any maximum of the density on a bond between two like atoms of a non-metal or metalloid to those atoms.", "Electrons between the atoms, as in an electride, count as an atom's unless the density has a maximum there.", "The remaining notes are on the crystal's structure and ground state.", "r²SCAN can give a metal moments that are too large, or that the real one lacks, and can choose the wrong order."], "values": {"mean_charges_e": {"V": 1.24, "Rh": -0.64, "Zn": 0.45, "Ge": 0.43}, "charges_of_unlike_sites_e": {"Zn1": 0.49, "Zn2": 0.4}, "mean_basin_volumes_Å3": {"V": 9.5, "Rh": 16.3, "Zn": 10.4, "Ge": 12.3}}, "structure": {"cell": {"a": 4.229, "c": 6.018}, "sites": [["V", "1a", 0, 0, 0], ["Rh", "4i", 0, 0.5, 0.2551], ["Zn", "1b", 0, 0, 0.5], ["Zn", "1c", 0.5, 0.5, 0], ["Ge", "1d", 0.5, 0.5, 0.5]], "relaxed_in": "r²SCAN", "starting_structure": "a calculated one from the Open Quantum Materials Database"}, "ground_state": {"method": "r²SCAN", "program": "our DFT code", "energy_above_hull_meV_per_atom": 27, "magnetic_order": "antiferromagnetic"}, "run_times": {"this_property": ["Our DFT code, r²SCAN single point with Bader charges (16 atoms, 400 k-points, spin-polarised): 34 s on 16 vCPUs (Intel Xeon)."]}}